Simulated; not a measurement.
{"formula": "Na3Mg2WO6", "space_group": "C2/m", "property": "altermagnetism and spin splitting", "method": {"name": "r²SCAN+U (U = 3 eV on W)", "program": "dft", "known_error": "Its classing of a given order agreed with a second analysis for all 137 antiferromagnets in our tests, so it is as sure as the calculated order and structure."}, "notes": ["The values leave out spin–orbit coupling.", "The remaining notes are on the crystal's structure and ground state.", "The gap in r²SCAN+U may be too narrow, but a U on Mo or W can also open a gap in a crystal that is really a metal.", "The magnetic orders were compared without spin–orbit coupling, which is strong on W, and can change which is lowest.", "r²SCAN+U can choose the wrong magnetic order, or give one to a crystal that really has none.", "A U can give moments to a compound with one d electron that really has none, as it does the metal SrVO₃, and VO₂, whose ions really pair."], "caution": "The crystal's structure or ground state is in some doubt; see the notes after the results.", "values": {"is_altermagnet": false, "largest_spin_moment_within_a_sphere_μB": 0.44}, "structure": {"cell": {"a": 5.268, "b": 9.297, "c": 5.607, "beta": 108.17}, "sites": [["Na", "2a", 0, 0, 0], ["Na", "4g", 0, 0.3262, 0], ["Mg", "4h", 0, 0.1707, 0.5], ["W", "2d", 0, 0.5, 0.5], ["O", "4i", 0.2565, 0, 0.6974], ["O", "8j", 0.2289, 0.3394, 0.7046]], "relaxed_in": "r²SCAN+U (U = 3 eV on W)", "starting_structure": "a calculated one from the Alexandria database"}, "ground_state": {"method": "r²SCAN+U", "program": "dft", "energy_above_hull_meV_per_atom": 35, "magnetic_order": "antiferromagnetic"}, "notes_on_the_results": {"notes": ["In the calculated order, spins are parallel out to 5.34 Å, and opposed in all of the W–W pairs at 5.61 Å and in all at 6.39 Å. The real crystal's pattern can be another.", "It isn't an altermagnet, since a translation takes one spin's atoms to the other's, which makes the two spins' bands the same at every k-point. None of the orders that were searched is one.", "The remaining notes are on the crystal's structure and ground state.", "The lowest calculated mixture of competing phases rests on the fitted energy of W, with which that metal's compounds are usually off by 0.1 eV for each of its atoms, and seldom by over 0.3. Alloys and other metal-rich compounds of W are left out in r²SCAN+U, and one of them might lower the mixture."]}}